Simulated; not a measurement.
{"formula": "Ag2Ni3F8", "space_group": "C2/m", "property": "electric field gradients and quadrupole couplings", "method": {"name": "r²SCAN+U (U = 2.4 eV on Ni)", "program": "our DFT code", "known_error": "In our tests on 74 crystals, none a known magnet or with a U, 83 quadrupole couplings lay typically 10% from the measured ones, but small ones can be far off, and in four salts with nearly degenerate d orbitals Fe's Mössbauer splittings were mostly 1.6 to 3 times too large."}, "notes": ["The gradients are for atoms at rest. Vzz is the tensor's principal value of largest size. A coupling is the size of eQVzz/h, for the isotope's tabulated quadrupole moment Q (Stone, IAEA, INDC(NDS)-0833, 2021). A site's number counts its element's sites in the structure's order.", "The gradients are those of the magnetic state, whose order, uneven filling of the orbitals or slight distortion can give a site a gradient or an asymmetry that the structure's symmetry forbids. Where it makes a site's atoms differ, the largest is given. An NQR line leaves out the hyperfine field of that order, which would split it.", "The remaining notes are on the crystal's structure and ground state.", "In our tests on five chlorides and bromides, the gap in r²SCAN with a U was up to 1.5 eV too narrow. We have tested no fluoride, whose gap may be several eV too narrow.", "r²SCAN+U can choose the wrong magnetic order, or give one to a crystal that really has none."], "caution": "Some of these results are doubtful; see the notes after them.", "values": {"sites": {"Ag": {"Vzz_1e21_V_per_m2": -4.08, "asymmetry": 0.36}, "Ni1": {"Vzz_1e21_V_per_m2": 3.19, "asymmetry": 0.07, "Vzz_axis": "towards a neighbouring F", "isotope": "61Ni", "quadrupole_coupling_size_MHz": 12.5, "highest_NQR_line_MHz": 6.25}, "Ni2": {"Vzz_1e21_V_per_m2": -1.15, "asymmetry": 0.69, "Vzz_axis": "towards a neighbouring F", "isotope": "61Ni", "quadrupole_coupling_size_MHz": 4.5, "highest_NQR_line_MHz": 2.42}, "F1": {"Vzz_1e21_V_per_m2": -2.97, "asymmetry": 0.3}, "F2": {"Vzz_1e21_V_per_m2": -7.93, "asymmetry": 0.1}, "F3": {"Vzz_1e21_V_per_m2": -5.43, "asymmetry": 0.13}}}, "structure": {"cell": {"a": 11.56, "b": 6.119, "c": 5.25, "beta": 71.99}, "sites": [["Ag", "4i", 0.2733, 0, 0.1621], ["Ni", "2a", 0, 0, 0], ["Ni", "4h", 0, 0.2567, 0.5], ["F", "4i", 0.0946, 0, 0.5998], ["F", "4i", 0.3985, 0, 0.4399], ["F", "8j", 0.0989, 0.2242, 0.1148]], "relaxed_in": "r²SCAN+U (U = 2.4 eV on Ni)", "starting_structure": "a calculated one from the Alexandria database"}, "ground_state": {"method": "r²SCAN+U", "program": "our DFT code", "energy_above_hull_meV_per_atom": 45, "magnetic_order": "ferromagnetic", "kind_of_order_is_decided_in_this_method": false}, "notes_on_the_results": {"notes": ["By Löwdin's projections, Ni1's d orbitals hold 8.20 electrons, and dxy + dx²−y² − (dxz + dyz)/2 − dz² is +0.01, with z along the axis of Vzz; Ni2's d orbitals hold 8.20 electrons, and dxy + dx²−y² − (dxz + dyz)/2 − dz² is −0.01, with z along the axis of Vzz. These counts move charge from anions to cations, so they compare only between sites with like neighbours, and to about 0.03 electron. A positive imbalance makes Vzz more positive, but uneven p orbitals, which aren't counted, often outweigh it.", "The gradient at Ni1 and Ni2 is less sure than the known error says. In our repeats of gradients over 0.3 × 10²¹ V/m² that passed our other checks, our DFT code's and VASP's sizes differed by over a quarter at 17 of 48 sites of Ni and 12 of 44 of Ir, against 4% of all others.", "The remaining notes are on the crystal's structure and ground state.", "The crystal's relaxation moved far from the starting structure.", "The magnetic order is undecided, since the lowest states are too close to rank with confidence.", "The gap depends on the order: in r²SCAN+U and on the same k-points, another state, with opposed spins and no net moment, has a gap that is 0.11 eV wider."]}, "run_times": {"this_property": ["Our DFT code, r²SCAN+U single point with electric field gradients (13 atoms, 216 k-points, spin-polarised): 22 s on 16 vCPUs (AMD EPYC).", "Our DFT code, r²SCAN+U single point (13 atoms, 216 k-points, spin-polarised): 48 s on 16 vCPUs (AMD EPYC).", "Together these used 19 vCPU-minutes."]}}